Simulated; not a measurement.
{"formula": "HgZnS2", "space_group": "P-4m2", "property": "point defect", "of": {"defect": "Li on Hg's site"}, "method": {"name": "r²SCAN supercell at one k-point, searched from several starting structures in PBEsol, corrected for its size, and set against HSE06's band edges", "program": "VASP 6.6.1, with our DFT code for the band edges and the permittivity, and pydefect 0.10.1 for the correction", "known_error": "Twenty-four acceptors' levels were 0.26 eV from measured ones on average, and mostly too deep; formation energies were 0.5 eV off for Schottky and Frenkel pairs, nearly all in halides, and a like calculation of neutral oxygen vacancies was 0.8 eV off."}, "notes": ["Charges from +1 to −1 were calculated, in a supercell of 48 atoms whose images lie 10.6 Å apart. There, at one mean-value k-point, away from Γ, VASP relaxed ten defect structures with PBEsol, and then, with r²SCAN, the best at each charge that the defect held. A relaxation stops, often at its first step in the second functional, once it is predicted to gain under 4 meV more in the first or 8 meV in the second, and that gain is counted. One that runs out of steps may have up to 50 meV left. The size correction (after Kumagai and Oba) uses a static permittivity of 11.9 to 17.4 by axis."], "caution": "Some of these results are doubtful; see the notes after them.", "values": {"host_band_gap_eV": 1.54, "stable_charges": [1, -1], "transition_levels": [{"charges": "+1/-1", "above_valence_band_eV": 0.15, "below_conduction_band_eV": 1.39}], "formation_energy_with_fermi_level_at_valence_band_top_eV": {"+1": 0.55, "-1": 0.85}, "formation_energy_with_fermi_level_in_mid_gap_eV": 0.08, "growth_for_these_energies": {"favours_the_defect": "most", "chemical_potentials_from_elements_at_0_K_eV": {"Li": -2.27, "Hg": -0.48}, "in_equilibrium_with": ["the phases into which the crystal would decompose, in its place", "elemental S", "solid HgS from the Materials Project", "solid Li₂S from the Materials Project"]}}, "structure": {"cell": {"a": 3.963, "c": 5.744}, "sites": [["Hg", "1a", 0, 0, 0], ["Zn", "1c", 0.5, 0.5, 0.5], ["S", "2g", 0, 0.5, 0.28]], "relaxed_in": "r²SCAN", "starting_structure": "a calculated one from the Open Quantum Materials Database"}, "ground_state": {"method": "r²SCAN", "program": "our DFT code", "energy_above_hull_meV_per_atom": 34, "magnetic_order": "none"}, "notes_on_the_results": {"notes": ["Aligned by the mean electrostatic potential, HSE06's valence-band top lies 0.38 eV below r²SCAN's, and its conduction-band bottom 0.24 eV above r²SCAN's, whose gap is 0.91 eV with the supercell's settings. These values leave out spin–orbit coupling, which narrows the ground state's gap by 0.02 eV. Unless it is said below, a deep level stays put while those edges move, so its depth changes by that edge's shift.", "The level (+1/−1) takes more than one electron at once (negative U), and there the charge 0 lies 0.12 eV higher by a hydrogen-like estimate.", "At a charge of −1, it has 4 S at 2.43 to 2.46 Å, where Hg had 4 S at 2.55 Å. At a charge of +1, it has 4 S at 2.31 to 2.44 Å, where Hg had 4 S at 2.55 Å, and lies 0.4 Å off the site, and 2 S atoms have moved 0.9 Å off their sites, and two S have formed a bond of 2.13 Å.", "These energies put the crystal 34 meV per atom above its competing phases of other formulas, so it is taken as level with them, which narrows the chemical potentials' range or fixes them.", "With the Fermi level less than 0.69 eV below the conduction-band bottom its energy is below zero, so it would form until it had pushed the Fermi level back.", "The level (+1/−1) lies inside r²SCAN's own valence band, and would leave the gap if it moved with that edge to HSE06's. This Li has no valence electron left to give once the defect's charge is −1, so at +1 the further holes are on the host's atoms. Only the nearest neighbours are listed, so longer bonds may be left out.", "The remaining notes are on the crystal's structure and ground state.", "Learned potentials relaxed some other structures of this formula and put them higher, and DFT didn't calculate them, so one may still be lower.", "Without spin–orbit coupling, a narrow gap in r²SCAN of a compound of Sb, Te, Hg or Tl can be too wide as well as too narrow."]}, "run_times": {"this_property": ["Our DFT code, r²SCAN single point (4 atoms, 96 k-points): 6 s on 4 vCPUs (AMD EPYC).", "Our DFT code, HSE06 single point with band energies (4 atoms, 245 k-points, bands at 2 k-points): 23 s on 16 vCPUs (AMD EPYC).", "Our DFT code, r²SCAN single point with band energies (4 atoms, 216 k-points, bands at 4 k-points): 6 s on 4 vCPUs (AMD EPYC).", "Our DFT code, r²SCAN DFPT Γ-point phonons, permittivity and Born charges with their ground state (4 atoms, 256 k-points, 864-point k-mesh for the density and further k-points of its own for the field's response): 69 s on 4 vCPUs (AMD EPYC).", "pydefect, finite-size charge corrections, 9 runs: 2 to 3 s each on 4 vCPUs (AMD EPYC), summing to 19 s.", "Its runs, timed or not, include those on the perfect crystal, and any on an element, but not those behind its hull of competing phases."]}}